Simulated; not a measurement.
{"formula": "Li2Sr4Al2Ta2ON8", "space_group": "P2_1/c", "property": "Bader charges", "method": {"name": "r²SCAN, with Bader's analysis of the density", "program": "our DFT code", "known_error": "In our tests on over 100 crystals, our DFT code's and VASP's mean charges of an element differed by 0.01 e in the median, and by about 0.3 e at most, in perchlorates, where our DFT code's match a calculation with all the electrons."}, "notes": ["A Bader charge is not an oxidation state: in a salt it's usually smaller, and in an alloy it also counts how the atoms share the space.", "Our own script averages the atoms' charges, and gives any maximum of the density on a bond between two like atoms of a non-metal or metalloid to those atoms.", "The values leave out spin–orbit coupling.", "The remaining notes are on the crystal's structure and ground state.", "The gap in r²SCAN is typically 20 to 30% too narrow, by our tests."], "values": {"mean_charges_e": {"Li": 0.87, "Sr": 1.52, "Al": 2.48, "Ta": 2.39, "O": -1.61, "N": -1.99}, "mean_basin_volumes_Å3": {"Li": 3.2, "Sr": 18.0, "Al": 3.8, "Ta": 12.3, "O": 19.0, "N": 19.0}}, "structure": {"cell": {"a": 6.006, "b": 9.996, "c": 10.853, "beta": 120.11}, "sites": [["Li", "4e", 0.3079, 0.0121, 0.0034], ["Sr", "4e", 0.0662, 0.2431, 0.0718], ["Sr", "4e", 0.2622, 0.5642, 0.7967], ["Al", "4e", 0.3849, 0.2463, 0.9027], ["Ta", "4e", 0.2754, 0.599, 0.24], ["O", "2a", 0, 0, 0], ["N", "4e", 0.0676, 0.1671, 0.3305], ["N", "4e", 0.3153, 0.0871, 0.7965], ["N", "4e", 0.3839, 0.632, 0.1011], ["N", "4e", 0.4964, 0.6959, 0.411]], "relaxed_in": "r²SCAN", "starting_structure": "a calculated one from the Materials Project"}, "ground_state": {"method": "r²SCAN", "program": "our DFT code", "energy_above_hull_meV_per_atom": 4, "magnetic_order": "none"}, "run_times": {"this_property": ["Our DFT code, r²SCAN single point with Bader charges (38 atoms, 72 k-points): 31 s on 16 vCPUs (AMD EPYC)."]}}